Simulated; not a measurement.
{"formula": "Li5FeBr8", "space_group": "Cmmm", "property": "effective masses", "method": {"name": "r²SCAN+U without spin–orbit coupling or phonons, as the bare bands' conductivity masses, averaged over each edge's carriers at 300 K", "program": "The DFT code and BoltzTraP2 26.3.1"}, "notes": ["A carrier's mass is the harmonic mean over directions.", "The distance to the next band is the least at one k-point, among the states within 0.1 eV of the edge.", "The masses are averaged over magnetic domains.", "The moments are held in their order, which a real crystal may have lost at 300 K. Another order, even of nearly the same energy, can halve or double a heavy mass.", "Values are capped at 50 mₑ. A heavier mass is only rough, and the interpolation's noise can make it far too light.", "These masses can depend strongly on the U, and with the same U two codes differed by a quarter in one of our tests. Real carriers in such a crystal may hop as small polarons, which are left out.", "The remaining notes are on the crystal's structure and ground state.", "In our tests on five chlorides and bromides, the gap in r²SCAN with a U was up to 1.5 eV too narrow.", "r²SCAN+U can choose the wrong magnetic order, or give one to a crystal that really has none."], "caution": "Some of these results are doubtful; see the notes after them.", "structure": {"cell": {"a": 7.752, "b": 10.878, "c": 7.729}, "sites": [["Li", "2a", 0, 0, 0], ["Li", "8m", 0.25, 0.25, 0.2333], ["Fe", "2d", 0, 0, 0.5], ["Br", "4i", 0, 0.2505, 0], ["Br", "4j", 0, 0.2368, 0.5], ["Br", "8o", 0.2345, 0, 0.2654]], "relaxed_in": "r²SCAN+U (U = 2.5 eV on Fe)", "starting_structure": "a guess, made by putting other elements into a structure that a learned potential had relaxed, and scaling its cell"}, "values": {"electron_mass_mₑ": "over 50", "electron_masses_by_direction_mₑ": {"along b": "over 50", "along a": "over 50", "along c": "over 50"}, "electron_density_of_states_mass_mₑ": 17, "effective_density_of_conduction_states_at_300_K_per_cm3": 1.8e+21, "distance_to_the_next_conduction_band_of_its_spin_eV": 0.02, "hole_mass_mₑ": 3.1, "hole_masses_by_direction_mₑ": {"along a": 2.1, "along c": 3.1, "along b": 6.5}, "hole_density_of_states_mass_mₑ": 3.8, "effective_density_of_valence_states_at_300_K_per_cm3": 1.9e+20, "distance_to_the_next_valence_band_of_its_spin_eV": 0.02}, "ground_state": {"method": "r²SCAN+U", "program": "dft", "energy_above_hull_meV_per_atom": 4, "magnetic_order": "antiferromagnetic"}, "notes_on_the_results": {"notes": ["Electrons: 61 mₑ along b, 110 along a and 280 along c, with a harmonic mean of 100. Their density-of-states mass, with all bands and valleys, is 17.1 mₑ. At the edge's own wavevector, the next band of its spin lies 0.08 eV higher. Among the states within 0.1 eV of the edge, that vertical distance falls to about 0.02 eV.", "The magnetic cell is twice as large as the crystal's primitive cell. That folds the bands, so the next band can be the same one, brought from another wavevector."], "on_the_method": {"known_error": "We have no test on magnets or on bands as narrow as its electrons' and holes', whose masses depend strongly on the functional and the U, and whose real carriers often hop as small polarons."}}, "run_times": {"this_property": ["r²SCAN+U single point with band energies, 5 runs (28 atoms, 96 k-points, spin-polarised): from 42 s (bands at 30 k-points) to 3.2 min (bands at 320 k-points) on 16 vCPUs (Intel Xeon), summing to 9.7 min.", "BoltzTraP2, band interpolation and Boltzmann transport (28 atoms, 30 bands, 469 irreducible k-points): 7 s on 4 vCPUs (AMD EPYC).", "Together these used 2.6 vCPU-hours."]}}